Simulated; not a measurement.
{"formula": "CdAs2", "space_group": "I4_122", "property": "piezoelectric response", "method": {"name": "r²SCAN+rVV10, from the Berry phases and stresses of strained cells, the Born charges and the vibrations at Γ, at 0 K, with the response to a field in r²SCAN", "program": "dft", "known_error": "In our tests of r²SCAN on three crystals like wurtzite, d₃₃ was 2 to 20% from the measured one, and a soft crystal's coefficients, or those whose electrons' and atoms' parts largely cancel, can be much further off."}, "notes": ["The coefficients are the independent ones of one domain, in Voigt's notation, with x along a and y in the plane of a and b. e is for a held strain, and d for a free crystal."], "caution": "The crystal's structure or ground state is in some doubt; see the notes after the results.", "structure": {"cell": {"a": 7.98, "c": 4.693}, "sites": [["Cd", "4a", 0, 0, 0], ["As", "8f", 0.4397, 0.25, 0.125]], "relaxed_in": "r²SCAN+rVV10", "starting_structure": "a calculated one from the Materials Project"}, "values": {"largest_longitudinal_e_C_per_m2": 0.0, "largest_longitudinal_d_pC_per_N": 0.0, "largest_shear_d_pC_per_N": 5.8, "size_of_hydrostatic_d_pC_per_N": 0.0, "largest_longitudinal_g_mV_m_per_N": 0.0, "largest_thickness_coupling_k2_percent": 0.0, "largest_shear_thickness_coupling_k2_percent": 0.4, "largest_clamped_film_e31f_C_per_m2": 0.22, "largest_harvesting_figure_GPa": 0.3, "e_C_per_m2": {"e14": -0.2}, "d_pC_per_N": {"d14": -5.8}, "elastic_constants_GPa": {"C11": 54.4, "C12": 42.4, "C13": 37.4, "C33": 96.4, "C44": 35.1, "C66": 35.7}}, "ground_state": {"method": "r²SCAN+rVV10", "program": "dft", "energy_above_hull_meV_per_atom": 0, "magnetic_order": "none"}, "notes_on_the_results": {"notes": ["Its symmetry allows a shear response alone, and no longitudinal one. Of e₁₄, +0.02 comes from the electrons with the atoms held, and −0.22 from the atoms' shifts, to which the vibration at 198 cm⁻¹ (89% As and 11% Cd, by kinetic energy) gives −0.24.", "A plate's most nearly longitudinal thickness vibration has a coupling k² of under 0.1%, however the plate is cut. A shear thickness vibration's k² is up to 0.4%, with the normal along (x, y, z) = (0.60, 0.60, 0.53).", "In a film that its substrate holds in the plane, the transverse coefficient e₃₁,f, which is the charge on its faces for a stretch in the plane, is up to 0.22 C/m² in size, with the film's normal along (x, y, z) = (0.43, 0.89, 0.16). The harvesting figure e₃₁,f²/ε is up to 0.3 GPa, with the normal along (x, y, z) = (0.44, 0.89, 0.16), where the film's relative permittivity is 17.3.", "The largest shear coefficient of any cut is 5.8 pC/N in size, with the field along any direction normal to c, and the shear in the plane normal to the field. The crystal isn't polar, so an equal pressure on all sides gives no polarisation.", "The remaining notes are on the crystal's structure and ground state.", "At its size, the gap in r²SCAN+rVV10 is typically 20 to 40% too narrow, by our tests, and can be under half the real one."]}, "run_times": {"this_property": ["r²SCAN+rVV10 finite-difference Γ-point phonons with their ground state (6 atoms, 160 k-points): 72 s on 16 vCPUs (AMD EPYC).", "r²SCAN DFPT permittivity and Born charges with their ground state (6 atoms, 160 k-points, 1,440-point k-mesh for the field's response in a reduced basis): 8.9 min on 4 vCPUs (AMD EPYC).", "r²SCAN+rVV10 single point with Berry-phase polarisation, 5 runs (6 atoms, 7×7×7 k-mesh): 56 s to 1.9 min each on 4 vCPUs (AMD EPYC), summing to 7.4 min.", "Together these used 84 vCPU-minutes."]}}